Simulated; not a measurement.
{"step": "SiF3CH3* → CH3* + SiF3*", "face": "δ-Ni₂Si(100)", "about": "Part of a network of reactions for the thermal atomic layer deposition of Ni2Si on itself. The slab was cut from the crystal at rev-vdW-DF2's lattice (a = 5.016, b = 3.715, c = 7.040 Å), and is 6.9 Å thick, with its lowest 44% of atoms held and Ni outermost. In rev-vdW-DF2 it had the lowest surface energy, by only 1 to 3%, of 57 endings of 9 low-index faces that aren't polar, each in its smallest cell, at chemical potentials midway between those of the film's equilibria with its two neighbouring solids. In rev-vdW-DF2's tests of this slab with Cl, CO and an adatom, a finer k-mesh than the energies' moved an energy of adsorption by up to 0.007 eV (0.5%), a wider cell (where the site was the same) by 0.009 eV (0.7%), and more held layers by 0.07 eV (5.0%), where the percentages are of those energies' mean size. The film is taken to be this form of the crystal, though it may grow in another, or be amorphous.", "method": "Plane-wave PAW DFT in our DFT code. rev-vdW-DF2 made the structures and vibrations, from starts that learned potentials proposed, and r²SCAN+rVV10, optB88-vdW and RPBE are single points on those structures. optB88-vdW is close kin to rev-vdW-DF2, so their agreement shows little, and RPBE has no dispersion, so it binds large fragments too weakly. A star marks what is adsorbed. Each fragment is alone in its cell on a clean face, where a film that grows is crowded and rough. Energies are electronic, with no zero-point energy unless they say so. The slab is Ni48Si24, with its lowest 32 atoms held, in a cell of 1.05 nm² by 25 Å, with a dipole correction. Its k-mesh is 2×2 shifted for structures and 3×3 for energies, which are extrapolated from a Gaussian smearing of 0.2 eV. Each energy had a search for lower electronic states. rev-vdW-DF2's also tested for a magnet, and the other methods have spin only where it found one. Wavenumbers are with the slab held still, so by the reduced mass the stretch of a bond to one of its atoms is too low, by up to about half where that atom is much the lighter. Reactants and products are each at their lowest found, and apart, from runs that aren't among those timed here. For a metal complex that any cycle doses, a whole silane, H2, O2, O3 and N2O, that is only among the forms in which it lands from the gas. Free molecules and solids were relaxed in rev-vdW-DF2 too, in cells and meshes of their own, and each method has one cutoff for them and the slab. Atoms count as bonded within 1.22 times the sum of their covalent radii plus 0.1 Å, and hollows of different stacking aren't told apart.", "search": "The learned potential PET-MAD began 18 scans and 40 guesses with the bonds half made, and refined the lowest, which it also tried at 24 other places. Another learned potential climbed from 32 copies of the lowest tops. DFT tried 1 of the lowest paths, and a lower one may exist. Moves between sites and conformers are taken to be faster than the step. One calculator jumped between all these structures, which is the likely cause of any warning on its trajectory's energy.", "known_errors": ["Against 15 barriers of small molecules on Ru, Rh, Ir and NiAl, derived from measurements (three are those of functionals that match molecular beams, one of them RPBE), the mean absolute error was 0.41 eV (46% of the mean size) in rev-vdW-DF2, 0.50 (55%) in r²SCAN+rVV10, 0.35 (39%) in optB88-vdW and 0.16 (18%) in RPBE. On average rev-vdW-DF2 put the 7 from the gas 0.56 eV (77%) too low, the 5 splittings on the surface 0.29 eV (31%) too low and the 3 recombinations 0.28 eV (22%) too high. In rev-vdW-DF2, 29 differences between them of over 0.2 eV (0.87 on average) were 58% off, and 86% had the right sign. So rev-vdW-DF2 missed our pass mark (0.2 eV and 25%, with differences under 50% off and 85% right in sign). RPBE met it. Trends between faces are barely tested. No measured case had a halogen, a precursor or a large ligand, or was on Mo or a silicide.", "A random 162 steps were searched again on PET-MAD alone, about three times as hard and from another seed. In rev-vdW-DF2 its top was over 0.1 eV lower (about 14% of a typical barrier) in 24, and that much higher in 11. Only 10 of the lower ones were converged saddles that lead to the products, and those were at most 0.5 eV lower.", "As a test of the program alone, VASP made r²SCAN+rVV10 single points on the same structures for 1099 steps of smaller fragments without spin. Its barriers differed from our DFT code's by a mean 0.004 eV (0.6% of their mean size), and by at most 0.03."], "outcome": "The top is a saddle that was converged on DFT's forces, with a negative curvature along its mode. DFT relaxations from its two sides gave the structures before and after it. Those could stop at 0.05 eV/Å, so either may be a shelf and no true minimum.", "top_above_the_reactants_eV": {"rev-vdW-DF2": 0.7, "r²SCAN+rVV10": 0.65, "optB88-vdW": 0.81, "RPBE": 1.0, "range": "0.35 eV, 44% of their mean size (0.16 eV without RPBE)"}, "top_above_the_free_molecule_eV": {"rev-vdW-DF2": 0.27, "r²SCAN+rVV10": 0.04, "optB88-vdW": 0.3, "RPBE": 1.15, "range": "1.11 eV, 252% of their mean size (0.26 eV without RPBE)", "signs": "agree"}, "reaction_energy_eV": {"rev-vdW-DF2": -0.2, "r²SCAN+rVV10": -0.26, "optB88-vdW": -0.1, "RPBE": 0.09, "range": "0.35 eV, 215% of their mean size (0.16 eV without RPBE)", "signs": "differ, but only by RPBE's"}, "rates": {"about": "By transition-state theory, at kT/h over the highest in free energy of the top and the two sides, with no tunnelling, diffusion or count of equivalent paths. Where two fragments meet, a constant is per site, and is to be multiplied by both coverages. The adsorbate's atoms vibrate harmonically on a rigid slab, with imaginary modes and those under 50 cm⁻¹ raised to that, which understates the entropy of what is loosely bound.", "°C": [200, 300, 400], "forward": {"rev-vdW-DF2_zero_point_change_to_the_top_eV": -0.03, "rev-vdW-DF2_prefactor_over_the_top_at_300_°C_per_s": "2.0e+11", "log10_rate_constant_per_s": {"rev-vdW-DF2": [4.2, 5.5, 6.3], "r²SCAN+rVV10": [4.7, 5.8, 6.7], "optB88-vdW": [3.0, 4.5, 5.5], "RPBE": [0.9, 2.7, 4.0], "range": [3.8, 3.1, 2.7], "range_without_RPBE": [1.7, 1.3, 1.2]}}, "backward": {"rev-vdW-DF2_zero_point_change_to_the_top_eV": 0.01, "rev-vdW-DF2_prefactor_over_the_top_at_300_°C_per_s": "3.3e+12", "log10_rate_constant_per_s": {"rev-vdW-DF2": [2.9, 4.6, 5.8], "r²SCAN+rVV10": [2.7, 4.4, 5.6], "optB88-vdW": [2.8, 4.5, 5.7], "RPBE": [2.6, 4.3, 5.6], "range": [0.3, 0.3, 0.2], "range_without_RPBE": [0.2, 0.2, 0.2]}}, "from_the_gas": {"about": "Of an ideal gas that is trapped at every collision, and then either leaves or takes this step, on 15 sites a nm².", "collisions_per_site_and_s_at_10_Pa": [8100.0, 7300.0, 6800.0], "log10_chance_per_collision": {"rev-vdW-DF2": [-7.6, -6.9, -6.4], "r²SCAN+rVV10": [-5.1, -4.9, -4.7], "optB88-vdW": [-7.9, -7.2, -6.6], "RPBE": [-17.0, -14.7, -13.0], "range": [11.9, 9.8, 8.3], "range_without_RPBE": [2.8, 2.3, 1.9]}}}, "in_rev-vdW-DF2": {"apart": {"SiF3CH3*": "no bond to the slab", "CH3*": "C to 1 Ni and 1 Si; H to 1 Ni", "SiF3*": "Si to 1 Ni; F to 1 Ni"}, "along_the_path": {"before": {"eV_against_the_top_on_the_structures_mesh": -0.63, "parting_C1–Si5_Å": 1.83, "bonded": "no bond to the slab"}, "top": {"eV_against_the_top_on_the_structures_mesh": 0.0, "parting_C1–Si5_Å": 2.05, "bonded": "C to 1 Ni; Si to 1 Ni"}, "after": {"eV_against_the_top_on_the_structures_mesh": -0.46, "parting_C1–Si5_Å": 2.86, "bonded": "C to 2 Ni; H to 1 Ni; Si to 1 Ni; F to 1 Ni"}}, "at_the_top": {"bonds_to_the_slab_Å": {"C1–Ni(s)": [2.14], "Si5–Ni(s)": [2.31]}, "own_bonds_Å": {"C1–H2": 1.09, "C1–H3": 1.1, "C1–H4": 1.1, "C1–Si5": 2.05, "Si5–F6": 1.61, "Si5–F7": 1.63, "Si5–F8": 1.65}, "bader_charge_e": -0.2, "bader_charges_e": {"C1": -0.58, "H2": 0.06, "H3": 0.05, "H4": 0.06, "Si5": 2.77, "F6": -0.84, "F7": -0.87, "F8": -0.85}, "work_function_eV": {"clean": 4.95, "with_it": 5.2}, "d_band_centre_of_the_bonded_atoms_when_clean_eV": -1.34, "largest_move_of_a_slab_atom_Å": 0.24, "wavenumbers_cm-1": "116i 55 60 76 106 171 207 250 287 327 345 401 450 620 705 749 796 833 1191 1371 1376 2901 2972 3058", "structure_Å": "C1 0.00 0.00 2.18; H2 0.34 -0.86 2.76; H3 0.82 0.35 1.53; H4 -0.20 0.85 2.84; Si5 -2.03 -0.27 2.05; F6 -2.00 -0.68 3.61; F7 -3.34 -1.16 1.69; F8 -2.65 1.25 2.09; Ni(s) -0.68 -0.43 0.19"}}, "notes": ["SiF3CH3* is taken as it lands from the gas, with no full bond from its Si to the slab. A form with one may be much lower, and may be the one in which it lands on another face.", "In RPBE the reactant lies above the free molecule at this structure, so that method's rates here mean little."], "run_times": ["a search for a fragment's poses with the learned potential PET-MAD (80 atoms): 394 s on 16 vCPUs (AMD EPYC).", "a search for a step's saddles with the learned potential PET-MAD (80 atoms): 1,708 s on 16 vCPUs (AMD EPYC).", "rev-vdW-DF2 search for a saddle and its ends in our DFT code, with the learned potential PET-MAD choosing the steps (80 atoms): 372 s on 16 vCPUs (AMD EPYC).", "rev-vdW-DF2 relaxation of a slab in our DFT code (72 atoms): 23 s on 16 vCPUs (AMD EPYC).", "rev-vdW-DF2 single point on a slab in our DFT code, with a search for lower electronic states, 3 runs (72 to 80 atoms): 17 to 388 s each on 16 vCPUs (AMD EPYC, Intel Xeon).", "r²SCAN+rVV10 single point on a slab in our DFT code, with a search for lower electronic states, 2 runs (72 to 80 atoms): 100 to 151 s each on 16 vCPUs (AMD EPYC).", "optB88-vdW single point on a slab in our DFT code, with a search for lower electronic states, 2 runs (72 to 80 atoms): 37 to 50 s each on 16 vCPUs (AMD EPYC).", "RPBE single point on a slab in our DFT code, with a search for lower electronic states, 2 runs (72 to 80 atoms): 30 to 50 s each on 16 vCPUs (AMD EPYC).", "searches for saddles and their ends with a learned potential, and not DFT (80 atoms): 28 s on one shared H100.", "rev-vdW-DF2 force constants of an adsorbate by finite differences in our DFT code, 2 runs (80 atoms): 270 to 279 s each on 16 vCPUs (AMD EPYC)."]}